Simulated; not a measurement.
{"property": "binding of a point defect to a dislocation", "host": "AlAs", "host_structure": "zinc-blende", "dislocation": "90° Shockley partial", "burgers_vector": "1/6⟨112⟩, 2.32 Å long", "line": "⟨110⟩", "glide_plane": "{111}", "core": "As core", "form": "glide set, with the double-period reconstruction", "defect": "interstitial H", "series": ["Interstitials at the 90° Shockley partial (As core; double period) in AlAs, by defect", "Interstitial H at the dislocations of AlAs, by dislocation"], "definition": "The defect's energy in the perfect crystal less that at its best place found at the core, each over the same cell without it, so that a positive value means attraction. The defect is defined by the atoms added and removed, and may take any shape. The main value has the Fermi level at the middle of each method's own gap, and on each side the charge that HSE06 makes stable there, among those found. The cores' own bands keep their filling.", "cell": "A periodic cell of 576 atoms, 16.1 Å long along the line, has two straight dislocations of opposite sign, joined by a ribbon of intrinsic stacking fault. Each lies 20 Å from the nearest other, and the cell was strained to cancel its mean stress, except along the line. The two cores are chemically unlike, and can carry opposite charges, which shifts each one's electrostatic potential. One dislocation takes the defect.", "method": "Plane-wave PAW DFT in our DFT code, at 0 K, with no vibrations or spin–orbit coupling. Every run has a cutoff of 330 eV (the middle of its fade, and below the program's default for many elements), with our DFT code's larger frozen core for As, and Gaussian smearing of 0.01 eV. r²SCAN relaxed the structures, at its own lattice. The values in HSE06 and a dielectric-dependent r²SCAN hybrid (12.1% exact exchange, which is 1/ε∞ in r²SCAN) are single points on those. Each supercell's energy follows our DFT code's search for lower electronic states, magnetic ones included. The reference is a perfect supercell of 576 atoms with the same length along the line. Forces are under 0.02 eV/Å, at the k-point (¼, ¼, ¼). Charged cells have Kumagai and Oba's correction, with r²SCAN's static permittivity (a mean of 10.3), and the two cells are aligned by the potential at the atoms farthest from the cores. A charge counts only where our own test finds its carriers bound to the defect, and not spread through the cell or along a core. A carrier that only a hybrid's own relaxation would trap is missed.", "search": "At the core the learned potential PET-MAD made 96 relaxations, from unlike hollows and other places and from random leaps. At each charge of the main search another learned potential relaxed 76 starts. DFT relaxed 26 structures: the lowest of those, and at other charges its own lowest and some with a bond opened. The perfect crystal was searched likewise, with 11 in DFT.", "known_errors": "This kind of calculation missed its small check against measurements. In Si, r²SCAN binds neutral O 44% and neutral B 90% more strongly than measured, and neutral Au 53% more weakly, though measurements average over sites. A weaker check of sites, mostly against images of nitride alloys, passed with 9 of 10: in eight cases in GaN, AlN and diamond (four from one experiment) r²SCAN puts the solute on the observed side of the core, as its size alone would, and in GaN it picks the dislocation that gathers more Al, but not the one that gathers more Mg. Binding energies in other hosts, and the charge levels, are unchecked. In 15 repeats, a cell with 1.8 times the atoms changed r²SCAN's binding by 0.025 eV (3%) on average, and by up to 0.08 eV (20%) for a charged dopant in GaAs. In 5, a longer line changed it by 0.016 eV (1%) on average. In 29 random cases, two searches from different seeds, one twice as wide and neither with exchanges of atoms, gave main values within 0.05 eV in 25. For a vacancy and an interstitial in SiC they differed by 0.6 and 0.7 eV (19 and 66%). In 6 cases the energy at some charge differed by over 0.1 eV, so the other charges and the levels are less sure. On 67 bindings in 14 semiconductors, r²SCAN in VASP differed by 0.024 eV (2%) on average, and at most by 0.18 eV (43%), for Cu in InP. That leaves out five in which VASP ended in another spin state, and those in which it gave no value. In 58 tests of r²SCAN, PBEsol and RPBE on small cells, these settings gave forces within 0.5% of those at 600 eV with the default cores.", "doubts": ["A charged defect's binding here includes the electrostatic potential of a charged line, which depends on the distance to the other core, and in a real crystal on its screening."], "charge": {"at_the_core": -1, "in_the_perfect_crystal": -1}, "binding_energy_eV": {"r²SCAN": 1.32, "HSE06": 1.28, "dielectric-dependent r²SCAN hybrid": 1.38}, "agreement": "All find attraction. They span 0.10 eV, or 8% of their mean size.", "by_charge": {"+3": {"r²SCAN at the core": "changes the other dislocation's bonds, probably by passing carriers to it", "r²SCAN in the perfect crystal": "not calculated"}, "+1": {"r²SCAN at the core": "1 As at 1.55 Å, 0.0 μB", "r²SCAN in the perfect crystal": "1 As + 1 Al at 1.54–1.83 Å, 0.0 μB", "binding_eV": {"r²SCAN": 0.04, "HSE06": 0.04}}, "0": {"r²SCAN at the core": "1 As at 1.55 Å, 1.0 μB, and metastable, as freeing carriers to a band gains 0.52 eV", "r²SCAN in the perfect crystal": "2 Al + 1 As at 1.99–2.22 Å, 1.0 μB"}, "−1": {"r²SCAN at the core": "1 As at 1.53 Å, 0.0 μB", "r²SCAN in the perfect crystal": "2 Al at 1.85–1.86 Å, 0.0 μB", "binding_eV": {"r²SCAN": 1.32, "HSE06": 1.28}}, "−2": {"r²SCAN at the core": "1 As at 1.53 Å, 1.0 μB, but not stable while the clean core is neutral, so the core itself may hold these carriers", "r²SCAN in the perfect crystal": "not calculated"}, "−3": {"r²SCAN at the core": "1 As at 1.54 Å, 0.0 μB, but not stable while the clean core is neutral, so the core itself may hold these carriers", "r²SCAN in the perfect crystal": "leaves electrons in a band"}}, "charge_levels": {"about": "Transitions between the charges that count, in eV above the perfect crystal's valence edge, so with no shallow, hydrogen-like ones. HSE06 has only the charges that r²SCAN makes stable in or near its gap, at the core or in the crystal. The core's are given only within the window in which the clean core stays neutral, as judged by the clean array's bands and by opening a bond to trap two carriers. Here it's narrowed by a deeper trap, which separate runs found by relaxing a guest's charged form without the guest.", "r²SCAN": {"crystal's_gap": 1.81, "in_the_perfect_crystal": {"+1/−1": 0.81}, "window": [0.78, 0.96], "at_the_core": "none found", "binding_eV_with_the_Fermi_level_at_the_window's_ends": [1.26, 1.32]}, "HSE06": {"crystal's_gap": 2.09, "in_the_perfect_crystal": {"+1/−1": 1.04}, "window": [0.77, 1.23], "at_the_core": "none found", "binding_eV_with_the_Fermi_level_at_the_window's_ends": [0.74, 1.28]}}, "by_place": {"about": "r²SCAN's binding at each unlike place that it relaxed, with the charge +1 there and in the perfect crystal. It leaves out 3 where the defect didn't hold that charge or the other dislocation changed, which may be lower.", "columns": ["x from the core's middle (Å)", "y", "the clean site's volume (% over the crystal's)", "nearest atoms", "binding (eV)"], "rows": [[1.3, 2.9, 4.2, "1 As at 1.55 Å", 0.04], [-0.2, 3.0, 4.1, "1 As at 1.55 Å", 0.02], [2.8, 0.3, 1.9, "1 As at 1.54 Å", 0.02], [-2.3, 3.1, 2.2, "1 As at 1.56 Å", 0.0]]}, "structures_in_r²SCAN": {"about": "Of the main states. Atoms are given in Å from the guest, with z along the line, and at the core y normal to {111}. The crystal's nearest neighbours are 2.46 Å apart. An interstitial's clean site is the six nearest atoms of the clean cell. A Löwdin charge depends on its basis, and suits only a comparison of the two places.", "clean_core": {"period_ang": 8.03, "in_8.03_ang_of_line": {"rings_of_3_4_5_or_7_atoms": {"5": 4, "7": 8}, "atoms_without_their_four_usual_neighbours": {"As bonded to 3 Al and 1 As": 4}}, "shortest_and_longest_bonds_ang": {"Al–As": [2.39, 2.56], "As–As": [2.51, 2.51]}, "least_and_greatest_bond_angle_deg": [94, 133]}, "at_the_core": {"ang_from_the_core's_middle": 1.8, "side": "the extra half-plane's (compressed)", "clean_site's_Voronoi_volume_percent_over_the_crystal's": 2.2, "electron's_potential_energy_at_the_clean_site_over_the_far_atoms'_eV": -0.66, "nearest_atoms": "1 As at 1.53 Å", "host_atoms_that_moved_over_0.3_bonds": 1, "Lowdin_charge_e": -0.01, "moment_added_to_the_cell_muB": 0.0, "charge_correction_eV": 0.07, "atoms": ["H 0.00 0.00 0.00", "As -1.41 0.03 0.59", "As 1.52 0.08 -2.00", "Al 2.46 1.10 0.20", "As 1.58 0.26 2.30", "Al -2.19 1.13 -1.43", "Al -1.53 -2.41 0.47", "Al -0.76 1.09 2.70", "As -0.78 0.08 -3.09", "Al 1.87 -2.35 -1.70", "As -0.37 -3.23 -1.51", "Al 1.84 -2.21 2.35", "As -0.38 -3.15 2.48", "As -1.54 3.52 -1.59", "As 2.14 3.55 0.30", "As 2.98 -3.06 0.35"]}, "in_the_perfect_crystal": {"nearest_atoms": "2 Al at 1.85–1.86 Å", "host_atoms_that_moved_over_0.3_bonds": 0, "Lowdin_charge_e": -0.24, "moment_added_to_the_cell_muB": 0.0, "charge_correction_eV": 0.07, "atoms": ["H 0.00 0.00 0.00", "Al 0.85 -0.78 -1.45", "Al -0.08 1.85 0.15", "Al -2.43 -0.98 0.20", "Al 1.06 -0.98 2.23", "As 1.13 1.59 -1.95", "As -1.34 -1.84 -1.82", "As -2.51 1.47 0.20", "As 1.09 1.46 2.27", "As 2.25 -1.83 0.26", "As -1.27 -1.81 2.22"]}}, "run_times": ["r²SCAN relaxation of the host alone in the dipole's cell, with a search for lower electronic states, in our DFT code (576 atoms): 30 s on one H100.", "a search of a defect's sites and shapes, with the learned potential PET-MAD, 2 runs (576 atoms): 423 to 547 s each on 16 vCPUs (AMD EPYC).", "r²SCAN relaxation of the defect in the dipole's cell, with a search for lower electronic states, in our DFT code, 26 runs (577 atoms): 29 to 328 s each on one H100.", "relaxations with a learned potential, and not DFT, 11 runs (577 atoms): 13 to 36 s each on one shared H100.", "r²SCAN relaxation of the host after the guest has left, in the dipole's cell, with a search for lower electronic states, in our DFT code, 3 runs (576 atoms): 38 to 212 s each on one H100.", "HSE06 single point of the defect in the dipole's cell, with a search for lower electronic states, in our DFT code, 4 runs (577 atoms): 50 to 53 s each on one H100.", "HSE06 single point of the host alone in the dipole's cell, with a search for lower electronic states, in our DFT code (576 atoms): 49 s on one H100.", "r²SCAN relaxation of carriers that the clean core traps, in the dipole's cell, with a search for lower electronic states, in our DFT code, 2 runs (576 atoms): 32 to 213 s each on one H100.", "HSE06 single point of carriers that the clean core traps, in the dipole's cell, with a search for lower electronic states, in our DFT code (576 atoms): 50 s on one H100.", "dielectric-dependent r²SCAN hybrid single point of the defect in the dipole's cell, with a search for lower electronic states, in our DFT code (577 atoms): 70 s on one H100.", "dielectric-dependent r²SCAN hybrid single point of the host alone in the dipole's cell, with a search for lower electronic states, in our DFT code (576 atoms): 77 s on one H100.", "r²SCAN relaxation of the host alone in the perfect supercell, with a search for lower electronic states, in our DFT code (576 atoms): 24 s on one H100.", "r²SCAN relaxation of the defect in the perfect supercell, with a search for lower electronic states, in our DFT code, 11 runs (577 atoms): 30 to 60 s each on one H100.", "HSE06 single point of the defect in the perfect supercell, with a search for lower electronic states, in our DFT code, 2 runs (577 atoms): 48 s each on one H100.", "HSE06 single point of the host alone in the perfect supercell, with a search for lower electronic states, in our DFT code (576 atoms): 50 s on one H100.", "dielectric-dependent r²SCAN hybrid single point of the defect in the perfect supercell, with a search for lower electronic states, in our DFT code (577 atoms): 71 s on one H100.", "dielectric-dependent r²SCAN hybrid single point of the host alone in the perfect supercell, with a search for lower electronic states, in our DFT code (576 atoms): 72 s on one H100."]}